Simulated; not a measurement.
{"title": "The residual resistivity of ZrSi2 (C49) with C on sites of Si, 5.9 for each 100 of all its sites, which is 9% of its Si sites", "composition, at.%": {"Zr": 33.3, "Si": 60.8, "C": 5.9}, "the perfect crystal": "ZrSi2 (C49), Cmcm (63)", "series": ["The residual resistivity of ZrSi2 (C49) with C on sites of Si", "The residual resistivity of ZrSi2 (C49) with defects, about 6 for each 100 of all the crystal's sites", "The residual resistivity of silicides with C on sites of Si, about 6 for each 100 of all the crystal's sites"], "method": "The Kubo–Greenwood formula, summed by our own script on the levels and velocities of plane-wave PAW DFT in VASP 6.6.1, in r²SCAN, PBEsol and LDA, all on structures that PBEsol relaxed at 520 eV on 2×2×2 k-points. Each method has one self-consistent run on each cell, on 8 other inequivalent k-points, at 400 eV, with a Gaussian smearing of 0.1 eV and the PBE PAW datasets C, Si and Zr_sv. The runs have no spin, and no moments were tried. A periodic cell conducts perfectly by itself, so each one's conductivity, as a mean over directions, was summed with an added scattering rate η of 0.1 to 0.5 eV (a Lorentzian's half width), and fitted to 1/(ρ + aη) + cη. The result is the cells' mean ρ, and the extrapolation is our own. The atoms are at rest, so it leaves out phonons, as well as grain boundaries, surfaces, spin–orbit coupling and localisation beyond the cell.", "structures found by": "Three supercells of different shapes each had 68 Zr and 136 Si sites. In each, 12 random Si atoms were replaced by C. Each cell was shaken and relaxed on the learned potential PET-MAD, and PBEsol then relaxed its atoms and its cell. The disorder is frozen in, and wasn't annealed. We didn't calculate whether the crystal would hold so much, or would hold it in this form, so a real film may instead have other defects, clusters or a second phase.", "our tests": "We compared about 680 of our results with about 3 defects for each 100 sites, in PBEsol, with the dilute limit by another method and program, which they needn't match exactly. In hosts with ample carriers, about 530 defects with no spin gave a median of 0.99 times that limit, with four fifths between 0.78 and 1.22 times, and all between 0.3 and 2.5. Another 70 weak scatterers, whose limit is under 5 µΩ·cm, gave 0.8 to 2.3 times, and 34 that were run with spin 0.2 to 1.9. In semimetals and other hosts with few carriers, 46 gave 0.1 to 3.3 times. That leaves out the cases that we call unresolved and ten whose guests lay in another place, and no larger amount was compared. The functionals share these errors, so their spread is no bound on them.", "lab check": "This method narrowly passed its lab check on crystals. r²SCAN (or PBEsol, for three with moments) was off by a factor of 1.32 on average, where our limit for passing is 1.35, against the measured residual resistivities of 21 crystals with 2 to 26% of vacancies or solutes. It gave 0.6 to 1.3 times the measured value, but 3.5 times for one nitride whose perfect crystal is unstable. It put in the right order all ten pairs that differ only in amount, and whose measured values differ by over 20%. None had interstitials or exchanged atoms, and none was of NiAl, TiN, Ru, Mo, Rh or Ir.", "doubts": ["Some of these results are doubtful; see the notes after them."], "results": {"r²SCAN": {"the residual resistivity, in µΩ·cm": 100, "the same from each cell alone, µΩ·cm": [73.7, 126, 101], "the same from η of 0.2 to 0.6 eV, µΩ·cm": 117, "the same for the perfect crystal, which should give zero, µΩ·cm": 5.4, "states at the Fermi level, per eV and atom": 0.23, "the perfect crystal's states there": 0.2}, "PBEsol": {"the residual resistivity, in µΩ·cm": 98.1, "the same from each cell alone, µΩ·cm": [70.3, 119, 105], "the same from η of 0.2 to 0.6 eV, µΩ·cm": 114, "the same for the perfect crystal, which should give zero, µΩ·cm": 6.1, "states at the Fermi level, per eV and atom": 0.26, "the perfect crystal's states there": 0.23}, "LDA": {"the residual resistivity, in µΩ·cm": 98.4, "the same from each cell alone, µΩ·cm": [70.0, 121, 104], "the same from η of 0.2 to 0.6 eV, µΩ·cm": 115, "the same for the perfect crystal, which should give zero, µΩ·cm": 6.3, "states at the Fermi level, per eV and atom": 0.25, "the perfect crystal's states there": 0.23}}, "the methods' range, as % of their mean": 2, "the resistivity over the number of defects for each 100 of all the sites, µΩ·cm": {"r²SCAN": 17, "PBEsol": 17, "LDA": 17}, "each element's rough share of the states at the Fermi level within the atoms' spheres, in r²SCAN, %": {"Zr": 65, "Si": 29, "C": 6}, "the relaxed cells, in PBEsol": {"density, g/cm³": 5.03, "the perfect crystal's density, g/cm³": 5.0, "swelling over the perfect crystal with as many sites, % by volume (unsure by 0.5 points or more)": -2.4, "the largest principal strain of any cell against the perfect crystal, at equal volumes, % (unsure by up to 2 points)": 1.0, "rms move of the atoms from their sites, Å": 0.18, "shortest and typical distance from an atom of the first element to the nearest of the second, Å": {"C–C": [2.61, 3.87], "C–Zr": [2.17, 2.46], "C–Si": [1.88, 2.02], "Zr–Zr": [3.17, 3.5], "Zr–Si": [2.59, 2.66], "Si–Si": [2.35, 2.44]}}, "the first cell": {"vectors, Å": [[-0.017, -14.564, 0.028], [3.658, 0.032, -14.379], [14.581, 0.01, 3.582]], "atoms, Å": [["C", 5.39, -3.73, -4.08], ["C", 5.92, -10.94, -2.69], ["C", 9.59, -3.48, -0.87], ["C", 12.35, -3.59, -11.76], ["C", 10.84, -6.85, -4.43], ["C", 12.77, -0.42, -2.63], ["C", 12.76, -0.41, 0.78], ["C", 14.58, -6.58, -8.3], ["C", 14.95, -10.66, -7.95], ["C", 14.62, -7.91, -6.06], ["C", 14.58, -11.0, 2.31], ["C", 3.54, -7.67, -9.85], ["Si", 5.41, -13.7, -11.72], ["Si", 5.42, -0.74, -13.53], ["Si", 5.48, -10.87, -13.41], ["Si", 5.46, -3.6, -11.67], ["Si", 3.58, -6.55, -4.5], ["Si", 3.6, -8.1, -6.31], ["Si", 3.59, -3.65, -6.33], ["Si", 3.6, -10.91, -4.47], ["Si", 3.6, -6.53, -0.86], ["Si", 3.56, -8.11, -2.64], ["Si", 3.77, -3.67, -2.8], ["Si", 3.56, -10.88, -0.86], ["Si", 7.29, -6.47, -11.65], ["Si", 7.24, -8.09, -13.43], ["Si", 3.62, -3.67, 0.9], ["Si", 7.27, -10.85, -11.66], ["Si", 5.46, -13.74, -8.08], ["Si", 5.46, -0.73, -9.92], ["Si", 5.43, -10.92, -9.86], ["Si", 5.47, -3.6, -8.06], ["Si", 5.45, -13.81, -4.47], ["Si", 5.48, -0.78, -6.32], ["Si", 5.44, -10.91, -6.25], ["Si", 5.46, -13.81, -0.86], ["Si", 5.51, -0.8, -2.67], ["Si", 5.49, -3.68, -0.87], ["Si", 9.12, -13.76, -11.68], ["Si", 5.51, -0.83, 0.88], ["Si", 5.46, -10.91, 0.89], ["Si", 9.1, -3.61, -11.68], ["Si", 7.31, -6.42, -8.01], ["Si", 7.31, -8.01, -9.82], ["Si", 7.31, -3.61, -9.88], ["Si", 7.28, -10.87, -8.05], ["Si", 7.28, -6.49, -4.5], ["Si", 7.23, -8.08, -6.28], ["Si", 7.35, -3.65, -6.31], ["Si", 7.16, -10.89, -4.33], ["Si", 7.31, -6.42, -0.9], ["Si", 7.31, -8.02, -2.68], ["Si", 7.04, -3.68, -2.91], ["Si", 7.16, -10.88, -1.03], ["Si", 10.97, -6.49, -11.64], ["Si", 7.3, -8.04, 0.9], ["Si", 7.32, -3.66, 1.04], ["Si", 10.97, -10.86, -11.65], ["Si", 9.13, -13.77, -8.05], ["Si", 9.15, -0.76, -9.91], ["Si", 9.12, -10.88, -9.85], ["Si", 9.13, -3.62, -8.05], ["Si", 9.11, -13.77, -4.45], ["Si", 9.16, -0.8, -6.26], ["Si", 9.12, -10.92, -6.26], ["Si", 9.14, -3.6, -4.46], ["Si", 9.09, -13.75, -0.9], ["Si", 9.13, -0.78, -2.7], ["Si", 9.15, -10.92, -2.67], ["Si", 12.78, -13.71, -11.69], ["Si", 9.14, -0.72, 0.85], ["Si", 9.12, -10.89, 0.91], ["Si", 10.98, -6.43, -8.06], ["Si", 11.03, -8.08, -9.78], ["Si", 11.12, -3.65, -10.06], ["Si", 11.0, -10.86, -8.03], ["Si", 10.99, -7.9, -6.16], ["Si", 10.99, -3.63, -6.28], ["Si", 10.96, -10.89, -4.48], ["Si", 10.92, -6.5, -0.92], ["Si", 10.94, -8.0, -2.8], ["Si", 10.78, -3.63, -2.52], ["Si", 10.93, -10.89, -0.89], ["Si", 10.95, -6.46, 2.66], ["Si", 10.94, -8.07, 0.92], ["Si", 10.86, -3.61, 0.67], ["Si", 14.61, -10.87, -11.65], ["Si", 12.76, -13.74, -8.07], ["Si", 12.82, -0.72, -9.93], ["Si", 12.77, -10.86, -9.82], ["Si", 12.79, -3.59, -8.13], ["Si", 12.76, -13.87, -4.36], ["Si", 12.77, -0.77, -6.29], ["Si", 12.78, -10.96, -6.24], ["Si", 12.76, -3.66, -4.53], ["Si", 12.76, -13.87, -0.88], ["Si", 12.77, -10.93, -2.69], ["Si", 12.78, -3.67, -0.96], ["Si", 12.7, -13.91, 2.57], ["Si", 12.93, -10.91, 1.09], ["Si", 12.72, -3.66, 2.66], ["Si", 14.61, -7.85, -9.78], ["Si", 14.59, -3.57, -9.94], ["Si", 14.58, -6.65, -4.59], ["Si", 14.56, -3.58, -6.31], ["Si", 14.62, -10.94, -4.49], ["Si", 14.54, -6.47, -0.97], ["Si", 14.6, -8.1, -2.69], ["Si", 14.55, -3.67, -2.72], ["Si", 14.57, -10.91, -0.92], ["Si", 14.52, -6.49, 2.74], ["Si", 14.52, -8.02, 0.9], ["Si", 14.56, -3.65, 0.84], ["Si", 16.42, -13.74, -8.13], ["Si", 16.4, -0.77, -9.96], ["Si", 16.14, -10.79, -9.55], ["Si", 16.36, -3.57, -8.12], ["Si", 16.38, -13.77, -4.47], ["Si", 16.37, -0.76, -6.3], ["Si", 16.26, -10.93, -6.42], ["Si", 16.39, -3.62, -4.54], ["Si", 1.84, -13.75, -4.45], ["Si", 1.83, -0.79, -6.25], ["Si", 1.83, -10.91, -6.28], ["Si", 1.81, -3.63, -4.51], ["Si", 1.83, -13.79, -0.92], ["Si", 1.84, -0.8, -2.75], ["Si", 1.63, -10.91, -2.52], ["Si", 1.79, -3.64, -0.9], ["Si", 3.62, -6.55, -11.54], ["Si", 3.57, -8.07, -13.35], ["Si", 3.62, -3.61, -13.52], ["Si", 3.61, -10.84, -11.67], ["Si", 3.59, -6.56, -8.2], ["Si", 3.62, -3.64, -9.9], ["Si", 3.62, -10.91, -8.1], ["Zr", 5.43, -5.75, -13.43], ["Zr", 5.39, -8.74, -11.52], ["Zr", 3.64, -13.04, -6.27], ["Zr", 3.71, -1.59, -4.5], ["Zr", 3.68, -12.95, -2.66], ["Zr", 3.64, -1.55, -0.91], ["Zr", 3.63, -13.03, 0.92], ["Zr", 7.28, -1.48, -11.71], ["Zr", 5.47, -5.72, -9.84], ["Zr", 5.38, -8.77, -8.13], ["Zr", 5.43, -5.68, -6.24], ["Zr", 5.44, -8.84, -4.41], ["Zr", 5.42, -5.78, -2.73], ["Zr", 5.44, -8.83, -0.92], ["Zr", 5.45, -5.78, 0.93], ["Zr", 9.13, -8.76, -11.64], ["Zr", 7.29, -13.01, -9.87], ["Zr", 7.32, -1.49, -8.1], ["Zr", 7.28, -13.02, -6.25], ["Zr", 7.28, -1.55, -4.51], ["Zr", 7.24, -13.0, -2.68], ["Zr", 7.39, -1.67, -0.9], ["Zr", 7.29, -13.01, 0.9], ["Zr", 11.03, -1.53, -11.71], ["Zr", 9.14, -5.72, -9.86], ["Zr", 9.15, -8.76, -8.01], ["Zr", 9.21, -5.77, -6.17], ["Zr", 9.11, -8.8, -4.49], ["Zr", 9.16, -5.75, -2.77], ["Zr", 9.12, -8.79, -0.91], ["Zr", 9.11, -5.63, 0.92], ["Zr", 12.81, -8.75, -11.61], ["Zr", 10.94, -12.99, -9.87], ["Zr", 10.98, -1.52, -8.11], ["Zr", 10.95, -13.04, -6.23], ["Zr", 11.02, -1.5, -4.39], ["Zr", 10.96, -13.04, -2.66], ["Zr", 11.07, -1.46, -0.92], ["Zr", 10.95, -13.01, 0.88], ["Zr", 10.96, -1.56, 2.55], ["Zr", 12.86, -5.71, -9.86], ["Zr", 13.02, -8.77, -7.86], ["Zr", 12.95, -5.81, -6.46], ["Zr", 12.86, -8.8, -4.54], ["Zr", 12.66, -5.81, -2.86], ["Zr", 12.74, -8.81, -0.91], ["Zr", 12.75, -5.76, 0.86], ["Zr", 12.75, -8.82, 2.79], ["Zr", 14.58, -12.99, -9.88], ["Zr", 14.59, -1.46, -8.12], ["Zr", 14.57, -13.04, -6.29], ["Zr", 14.52, -1.5, -4.4], ["Zr", 14.57, -13.05, -2.66], ["Zr", 14.45, -1.48, -0.94], ["Zr", 14.56, -13.03, 0.91], ["Zr", 14.5, -1.5, 2.54], ["Zr", 16.34, -5.73, -9.8], ["Zr", 16.26, -8.64, -7.79], ["Zr", 16.24, -5.76, -6.43], ["Zr", 16.38, -8.77, -4.63], ["Zr", 1.79, -5.77, -6.37], ["Zr", 1.78, -8.82, -4.47], ["Zr", 1.79, -5.76, -2.7], ["Zr", 1.7, -8.83, -0.83], ["Zr", 3.58, -12.86, -13.6], ["Zr", 3.63, -1.5, -11.7], ["Zr", 3.61, -13.02, -9.89], ["Zr", 3.64, -1.5, -8.1]]}, "notes_on_the_results": {"doubts": ["In r²SCAN and LDA the cells differ so much that the value is over 15% unsure."]}, "run_times": ["relaxations with the learned potential PET-MAD, and not DFT, 4 runs (204 atoms): 17 to 88 s each on 4 vCPUs (AMD EPYC, Intel Xeon).", "PBEsol relaxation, in VASP, 6 runs (204 atoms): 1,922 to 13,586 s each on 32 vCPUs (AMD EPYC, Intel Xeon).", "r²SCAN single point with optical matrix elements, in VASP, 6 runs (204 atoms): 1,376 to 3,559 s each on 32 vCPUs (AMD EPYC, Intel Xeon).", "PBEsol single point with optical matrix elements, in VASP, 6 runs (204 atoms): 1,123 to 2,543 s each on 32 vCPUs (AMD EPYC, Intel Xeon).", "LDA single point with optical matrix elements, in VASP, 6 runs (204 atoms): 1,351 to 2,908 s each on 32 vCPUs (AMD EPYC, Intel Xeon)."]}